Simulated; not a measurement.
{"formula": "Ti3Ta2Nb7", "space_group": "Immm", "property": "optical response and colour of a metal", "method": {"name": "r²SCAN", "program": "dft", "known_error": "In our tests on 21 metals, its reflectance near 633 nm missed the measured one by 4 percentage points in the median, but by 19 to 28 in copper, TiN and AuAl₂, and in an earlier test by 38 in VN."}, "notes": ["The spectrum is that of independent particles, without local fields or spin–orbit coupling. The free electrons' damping isn't calculated, but taken as 0.1 eV. The transitions between bands are smeared by 0.1 eV, and their lifetimes, which would smooth peaks and dips, are left out.", "A reflectance is a flat surface's at normal incidence, and the colour is that of its mirror reflection in daylight. They and ε are means over polarisations. The film is free-standing and has that mean ε, and the sunlight is AM1.5G. The sphere is far smaller than the wavelength, and a value for a range is a mean over photon energy. The dip is the lowest clear local minimum from 390 to 750 nm, and its place is only rough.", "The lowest plasmon is taken as the first energy at which ε₁ rises through zero with an ε₂ under 2, or under 5 if that zero is sharp. The strongest peak of energy loss can lie far higher. Over 8 eV ε₁ often grazes zero, so the plasmon can be many eV wide, and another zero could have counted. Its energy hasn't been tested against measurement."], "values": {"unscreened_plasma_energy_of_free_electrons_eV": 5.76, "least_unscreened_plasma_energy_over_polarisations_eV": 4.76, "polarisation_of_plasmon_and_onset": "along a", "lowest_plasmon_eV": 10.53, "interband_onset_eV": null, "reflectance_percent": {"450 nm": 50, "550 nm": 49, "633 nm": 57, "650 nm": 60}, "permittivity_at_633_nm": {"ε1": -5.6, "ε2": 12}, "dip_in_reflectance": {"wavelength_nm": 510, "reflectance_percent": 48}, "interband_ε2": {"0.5 eV": 152, "0.75 eV": 74, "1 eV": 33, "1.25 eV": 23, "1.5 eV": 16, "2 eV": 12, "3 eV": 17, "5 eV": 16}, "plasmonic_quality_−ε1/ε2_at_633_nm": 0.45, "colour_CIELAB": {"L*": 76, "a*": 5, "b*": 1, "C*": 5}, "sunlight_absorbed_by_an_opaque_piece_percent": 31, "daylight_through_a_10_nm_film_percent": 30, "width_of_hyperbolic_range_eV": 0.0, "absorption_of_a_small_sphere_in_water_um2_per_um3": {"400 to 700 nm": 16, "700 to 1350 nm": 3.3}, "mean_interband_ε2_from_800_to_2500_nm": 51}, "structure": {"cell": {"a": 3.291, "b": 4.698, "c": 27.587}, "sites": [["Ti", "2a", 0, 0, 0], ["Ti", "4i", 0, 0, 0.3338], ["Ta", "4i", 0, 0, 0.167], ["Nb", "2c", 0.5, 0.5, 0], ["Nb", "4j", 0.5, 0, 0.0851], ["Nb", "4j", 0.5, 0, 0.2488], ["Nb", "4j", 0.5, 0, 0.4186]], "relaxed_in": "r²SCAN", "starting_structure": "a calculated one from the Alexandria database"}, "ground_state": {"method": "r²SCAN", "program": "dft", "energy_above_hull_meV_per_atom": 43, "magnetic_order": "none"}, "notes_on_the_results": {"notes": ["The free electrons' plasma energy is 5.76 eV (7.0 along a, 5.3 along b and 4.8 along c). The plasmon is given for light polarised along a, where the crystal conducts best. That polarisation's ε₁ first rises through zero at 2.36 eV, but with an ε₂ of 14 that is too damped to count as a plasmon. The lowest zero that is sharp, or has little loss, is the plasmon at 10.53 eV.", "Up to 8 eV, the mean ε₂ of the transitions between bands has a local peak of 19 at 4.5 eV. For light polarised along a, the ε₂ of the transitions between bands is already over 1 at 0.3 eV, the lowest energy that is looked at, so no onset is given. A clear window, in which it stays under 1 just above the plasmon, is looked for only where the plasmon lies under 5 eV.", "At 633 nm, depending on the polarisation, it reflects 58% along a, 56% along b and 57% along c, a contrast of 2 points.", "The absorption of a small sphere of it in water has no strong, clear peak between 0.5 and 5 eV. The sphere's plasmon needs ε₁ near −3.5 and a small ε₂.", "From 3.90 eV to 4.34 eV, ε₁ is negative for one polarisation and positive for another, and that is the widest of several such stretches. But to count as hyperbolic it has to be larger in size than ε₂ in both, and no such range is 0.05 eV wide. Within that stretch it comes nearest at 4.20 eV, where ε is −0.52 + 17i along a, 0.87 + 18i along b and −0.03 + 17i along c."]}, "run_times": {"this_property": ["r²SCAN single point with independent-particle optics (12 atoms, 320 k-points, 160-point k-mesh for the optics, 204 bands, k·p interpolation between the k-points): 4.1 min on 4 vCPUs (AMD EPYC)."]}}